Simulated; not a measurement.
{"subject": "A step of wet etching: the Si–N bond of Si(OH)₃–NH₂, attacked in water by H₂F₃⁻, with 3 further water molecules", "context": "The cluster is a free molecule that stands for one site of silicon nitride, with no lattice to hold it. The etchant is met in concentrated HF. Clusters and etchants are crossed systematically, so this needn't be a workable etch, and one step's rate isn't a film's etch rate.", "cluster_smiles": "O[Si:1](O)(O)[NH2:2]", "etchant_smiles": "[F-:3].F.F", "numbered_atoms": "1 is the centre, 2 leaves it, and 3 or an atom like it attacks. Protons on N, O, S and halogens are free to move, so the names are of the starting forms.", "total_charge": -1, "method": {"search": "A learned potential (OrbMol-v2), with a correction for the solvent that we fitted to DFT, searched at random for the complexes, intermediates and saddles, with protons passing directly or by way of the other molecules. It kept only paths on which the named etchant breaks the named bond, though a water may bind the centre too, and which leave the cluster's other bonds whole. So an attack by another of the molecules, on another bond or on a capping group may be faster. Most of that search ran on a quicker network that we taught to copy the potential, which then refined the lowest. All structures are closed shells, so no path by way of radicals, or of the solid's own electrons and holes, was searched.", "structures_and_vibrations": "B3LYP-D4 in PySCF, in a C-PCM continuum of water with SMD's radii (but at least 2 Å for metals), then converged the lowest candidates, followed each saddle downhill to both its ends by relaxations in short steps, and gave the vibrations, by differences of its forces. Its basis is def2-SVP on H to F, and def2-TZVP on heavier atoms without the main groups' f functions, with diffuse functions on N, chalcogens and halogens. Every structure, vibration and energy here is from DFT or beyond. ", "energies": "Final energies are single points by PySCF, in the def2-TZVPD basis with density fitting, in SMD's continuum of water at 25 °C, with SMD18's radii for Br and I and at least 2 Å for each metal. Elements past Kr have def2's scalar-relativistic core potentials, and there is no other relativity, no spin–orbit coupling and no counterpoise correction. The second continuum is C-PCM, with 1.2 times the van der Waals radii (1.32 Å for H, and at least 2.4 Å for metals) and no surface tensions. The values in a vacuum are on the same structures. There most ions with two or more negative charges don't bind their last electrons, which only the basis holds in. CCSD(T) is a composite estimate of its basis limit in a vacuum, with ωB97M-V's solvation energy added: Hartree–Fock in quadruple zeta, MP2's correlation extrapolated from triple and quadruple zeta (both by PySCF), and Psi4's DLPNO-CCSD(T) less its local MP2 in triple zeta, with its normal cut-offs, but for a tight one on pairs and looser ones on triples. The bases are jun-cc-pV(n+d)Z for H, B to F and Al to Cl, cc-pwCVnZ for the d block, and aug-cc-pwCVnZ less its highest diffuse shell for the heavier p block, with core potentials from Cu on. The d block's outer cores and the heavier p block's d shells are correlated, and other cores are frozen. On 14 small reactions of ours, the local approximation was 0.014 eV (0.6% of their mean size) from canonical CCSD(T) on average, and at most 0.04 eV (3%), and bound every complex a little too weakly. ωB97M-V was repeated in def2-QZVPPD, as a check of the basis. Psi4 repeated ωB97M-V as a second code, with PCMSolver's IEF-PCM on the same spheres, in the median of five tilings. It began from PySCF's orbitals in a small basis, and took from PySCF SMD's surface tensions and any core potentials' integrals.", "charges_and_bond_orders": "Charges, Wiberg's bond orders (both in intrinsic atomic orbitals) and frontier levels are ωB97M-V's in SMD. Atoms are numbered by their lines in that point's own structure, and angles are in degrees.", "free_energies": "A free energy adds to each method's energy the zero-point and thermal terms of a rigid rotor and harmonic oscillator, with Grimme's free-rotor entropy for soft modes, at 1 mol/L. Each state is the lowest arrangement that was found for it, with no symmetry number or entropy of conformers, so values are for one bond. Changes of conformer and of hydrogen bonds, the moves of protons away from an intermediate's centre or within the reactants' and products' complexes, and a metal's uptake of water are all taken to be fast.", "barriers_and_rates": "The barrier is the largest rise in free energy along the path, from the separate reactants, their complex, or any intermediate that is reached before that rise's top. B3LYP-D4, with estimated thermal terms, judges which minima off the path are so reached. But where such a minimum seemed deep enough to raise the barrier, and its way in lay within about 30 kJ/mol of that top, ωB97M-V at 25 °C settles it for all methods. Every method's barrier is along the path that is lowest by ωB97M-V, which needn't be its own lowest. Rates are Eyring's, with no tunnelling or recrossing. The continuum is that of pure water at 25 °C at every temperature, which is a rough stand-in for a hot or concentrated bath, and its own entropy is counted in the energy. Bringing molecules together costs a gas's entropy here, so a barrier from the separate reactants probably grows too fast with temperature, by roughly 15 kJ/mol in 100 K, and these rates give no reliable activation energy."}, "known_errors": "These calculations missed their check against measurements, in every method. On 31 measured rates of molecules in water, ωB97M-V's barriers are 13 kJ/mol (17%) off on average, which is over a hundredfold in rate. It orders 49 of 53 clearly different pairs of molecules' rates rightly, but its differences are about as far off as the measured ones are large. Against 19 etch rates of Si, Ge and their compounds, each taken as one site's barrier, it's 27 kJ/mol (30%) off, and orders only 16 of 21 clear pairs rightly, so it doesn't predict selectivities. Its 22 activation energies are 30 kJ/mol (51%) too low on average. No molecule tested an oxidation, fluoride's attack on Si, or any bond of Si or Ge but Si–O, and nothing tested HfO₂, ZrO₂, a low-k film or any III–V compound but AlN. For Si–N bonds, ωB97M-V's barriers are 38 kJ/mol (40%) too low on average against six etch rates of silicon nitride, and they wrongly make it faster than silica in dilute HF. In our own tests, three new searches in place of the one, with an earlier and less thorough way of following them up, moved 102 barriers by 4 kJ/mol (6%) on average, 13 of them by over 10, and by at most 26. Converging and vibrating the structures again in a triple-zeta basis on every atom moved 21 smaller cases' barriers by 1.2 kJ/mol (1.4%) on average, and by at most 4. The forces leave out the grid's response. Adding it, on a finer grid, moved 34 structures' free energies by 0.3 kJ/mol on average (0.4% of a typical barrier), and by at most 3.", "separate_reactants": {"about": "The zero of every level is the cluster alone at 1 mol/L, and the etchant together with its waters at 1 mol/L, each in the continuum.", "cluster": {"centre": "Si2", "centre's_charge": 1.91, "centre's_neighbours": [{"atoms": "Si2–N1", "group": "NH₂, which leaves", "length_ang": 1.694, "bond_order": 0.83, "charge": -1.07, "hydrogen_bonds_accepted": 0}, {"atoms": "Si2–O3", "group": "OH", "length_ang": 1.649, "bond_order": 0.73, "charge": -0.92, "hydrogen_bonds_accepted": 0, "angle_from_the_leaving_atom": 118}, {"atoms": "Si2–O4", "group": "OH", "length_ang": 1.646, "bond_order": 0.74, "charge": -0.92, "hydrogen_bonds_accepted": 0, "angle_from_the_leaving_atom": 104}, {"atoms": "Si2–O5", "group": "OH", "length_ang": 1.644, "bond_order": 0.73, "charge": -0.92, "hydrogen_bonds_accepted": 0, "angle_from_the_leaving_atom": 111}], "highest_filled_eV": -10.012, "lowest_empty_eV": 0.642}, "etchant_with_its_waters": {"molecules": "HF₂⁻ + HF + 3 H₂O", "highest_filled_eV": -11.493}}, "mechanism": "associative: the centre takes a new group, and the bond breaks afterwards", "lowest_path_found": [{"point": "the reactants' complex", "molecules": "SiH₆NO₃⁺ + HF₂⁻ + F⁻ + 3 H₂O", "free_energy_at_25_C_kJ_per_mol": {"ωB97M-V": -4.7, "PBE0-D3(BJ)": -11.6, "r²SCAN-D4": -19.9, "LC-ωPBE-D3(BJ)": -3.3, "CCSD(T)": -0.7, "ωB97M-V in C-PCM": 0.3}, "energy_without_thermal_terms_by_ωB97M-V_kJ_per_mol": -84.8, "centre": "Si2", "centre's_charge": 1.93, "centre's_neighbours": [{"atoms": "Si2–N5", "group": "NH₃, which leaves", "length_ang": 1.821, "bond_order": 0.55, "charge": -0.84, "hydrogen_bonds_accepted": 0}, {"atoms": "Si2–O1", "group": "OH", "length_ang": 1.617, "bond_order": 0.8, "charge": -0.94, "hydrogen_bonds_accepted": 0, "angle_from_the_leaving_atom": 107}, {"atoms": "Si2–O3", "group": "OH", "length_ang": 1.616, "bond_order": 0.81, "charge": -0.93, "hydrogen_bonds_accepted": 0, "angle_from_the_leaving_atom": 108}, {"atoms": "Si2–O4", "group": "OH", "length_ang": 1.615, "bond_order": 0.81, "charge": -0.94, "hydrogen_bonds_accepted": 0, "angle_from_the_leaving_atom": 105}]}, {"point": "saddle 1", "what": "Between the two ends of its descents, Si2–F6 forms and H18 moves from F7 to F8.", "unstable_mode_per_cm": "85i", "that_mode_mostly_changes": ["Si2–F6"], "free_energy_at_25_C_kJ_per_mol": {"ωB97M-V": 15.8, "PBE0-D3(BJ)": 17.3, "r²SCAN-D4": 2.9, "LC-ωPBE-D3(BJ)": 20.6, "CCSD(T)": 23.8, "ωB97M-V in C-PCM": 22.2}, "energy_without_thermal_terms_by_ωB97M-V_kJ_per_mol": -63.1, "centre": "Si2", "centre's_charge": 1.9, "centre's_neighbours": [{"atoms": "Si2–N5", "group": "NH₃, which leaves", "length_ang": 1.863, "bond_order": 0.51, "charge": -0.78, "hydrogen_bonds_accepted": 0}, {"atoms": "Si2–O1", "group": "OH", "length_ang": 1.623, "bond_order": 0.79, "charge": -0.93, "hydrogen_bonds_accepted": 0, "angle_from_the_leaving_atom": 96}, {"atoms": "Si2–O3", "group": "OH", "length_ang": 1.62, "bond_order": 0.8, "charge": -0.93, "hydrogen_bonds_accepted": 0, "angle_from_the_leaving_atom": 97}, {"atoms": "Si2–O4", "group": "OH", "length_ang": 1.62, "bond_order": 0.8, "charge": -0.93, "hydrogen_bonds_accepted": 0, "angle_from_the_leaving_atom": 97}, {"atoms": "Si2–F6", "group": "F", "length_ang": 2.492, "bond_order": 0.14, "charge": -0.66, "hydrogen_bonds_accepted": 3, "angle_from_the_leaving_atom": 179}], "other_changing_bonds": [{"atoms": "F7–H18", "length_ang": 1.14, "bond_order": 0.41}, {"atoms": "F8–H18", "length_ang": 1.143, "bond_order": 0.41}]}, {"point": "intermediate 1", "what": "an adduct", "molecules": "SiH₆NO₃F + HF₂⁻ + 3 H₂O", "free_energy_at_25_C_kJ_per_mol": {"ωB97M-V": -46.2, "PBE0-D3(BJ)": -37.6, "r²SCAN-D4": -50.3, "LC-ωPBE-D3(BJ)": -38.3, "CCSD(T)": -46.3, "ωB97M-V in C-PCM": -35.4}, "energy_without_thermal_terms_by_ωB97M-V_kJ_per_mol": -126.9, "centre": "Si2", "centre's_charge": 1.9, "centre's_neighbours": [{"atoms": "Si2–N5", "group": "NH₃, which leaves", "length_ang": 1.96, "bond_order": 0.42, "charge": -0.77, "hydrogen_bonds_accepted": 0}, {"atoms": "Si2–O1", "group": "OH", "length_ang": 1.672, "bond_order": 0.7, "charge": -0.93, "hydrogen_bonds_accepted": 0, "angle_from_the_leaving_atom": 86}, {"atoms": "Si2–O3", "group": "OH", "length_ang": 1.664, "bond_order": 0.7, "charge": -0.92, "hydrogen_bonds_accepted": 1, "angle_from_the_leaving_atom": 87}, {"atoms": "Si2–O4", "group": "OH", "length_ang": 1.661, "bond_order": 0.72, "charge": -0.94, "hydrogen_bonds_accepted": 0, "angle_from_the_leaving_atom": 87}, {"atoms": "Si2–F6", "group": "F", "length_ang": 1.725, "bond_order": 0.5, "charge": -0.64, "hydrogen_bonds_accepted": 1, "angle_from_the_leaving_atom": 178}]}, {"point": "saddle 2", "what": "Between the two ends of its descents, Si2–N5 breaks.", "unstable_mode_per_cm": "103i", "that_mode_mostly_changes": ["Si2–N5"], "free_energy_at_25_C_kJ_per_mol": {"ωB97M-V": -33.3, "PBE0-D3(BJ)": -21.9, "r²SCAN-D4": -38.4, "LC-ωPBE-D3(BJ)": -17.4, "CCSD(T)": -33.1, "ωB97M-V in C-PCM": -27.3}, "energy_without_thermal_terms_by_ωB97M-V_kJ_per_mol": -104.7, "centre": "Si2", "centre's_charge": 1.96, "centre's_neighbours": [{"atoms": "Si2–N5", "group": "NH₃, which leaves", "length_ang": 2.752, "bond_order": 0.12, "charge": -0.85, "hydrogen_bonds_accepted": 0}, {"atoms": "Si2–O1", "group": "OH", "length_ang": 1.626, "bond_order": 0.77, "charge": -0.92, "hydrogen_bonds_accepted": 1, "angle_from_the_leaving_atom": 83}, {"atoms": "Si2–O3", "group": "OH", "length_ang": 1.638, "bond_order": 0.75, "charge": -0.91, "hydrogen_bonds_accepted": 0, "angle_from_the_leaving_atom": 78}, {"atoms": "Si2–O4", "group": "OH", "length_ang": 1.632, "bond_order": 0.75, "charge": -0.92, "hydrogen_bonds_accepted": 1, "angle_from_the_leaving_atom": 80}, {"atoms": "Si2–F6", "group": "F", "length_ang": 1.628, "bond_order": 0.58, "charge": -0.61, "hydrogen_bonds_accepted": 0, "angle_from_the_leaving_atom": 176}]}, {"point": "the products' complex", "molecules": "SiH₃O₃F + NH₄⁺ + 2 F⁻ + 3 H₂O", "free_energy_at_25_C_kJ_per_mol": {"ωB97M-V": -75.7, "PBE0-D3(BJ)": -77.3, "r²SCAN-D4": -91.0, "LC-ωPBE-D3(BJ)": -67.9, "CCSD(T)": -74.9, "ωB97M-V in C-PCM": -70.7}, "energy_without_thermal_terms_by_ωB97M-V_kJ_per_mol": -166.0, "centre": "Si2", "centre's_charge": 1.98, "centre's_neighbours": [{"atoms": "Si2–N5", "group": "NH₄, which leaves", "length_ang": 4.225, "bond_order": 0, "charge": -0.64, "hydrogen_bonds_accepted": 0}, {"atoms": "Si2–O1", "group": "OH", "length_ang": 1.634, "bond_order": 0.75, "charge": -0.93, "hydrogen_bonds_accepted": 1}, {"atoms": "Si2–O3", "group": "OH", "length_ang": 1.617, "bond_order": 0.8, "charge": -0.96, "hydrogen_bonds_accepted": 0}, {"atoms": "Si2–O4", "group": "OH", "length_ang": 1.617, "bond_order": 0.8, "charge": -0.96, "hydrogen_bonds_accepted": 0}, {"atoms": "Si2–F7", "group": "F", "length_ang": 1.615, "bond_order": 0.61, "charge": -0.6, "hydrogen_bonds_accepted": 0}]}], "barrier": {"at_25_C_kJ_per_mol": {"ωB97M-V": 20.4, "PBE0-D3(BJ)": 28.9, "r²SCAN-D4": 22.8, "LC-ωPBE-D3(BJ)": 23.9, "CCSD(T)": 24.5, "ωB97M-V in C-PCM": 22.2}, "range_over_the_methods_kJ_per_mol": 8.5, "that_range_as_percent_of_ωB97M-V's_barrier": 42, "by_ωB97M-V_it_runs": "from the reactants' complex to saddle 1", "its_parts_by_ωB97M-V_kJ_per_mol": {"energy_in_a_vacuum": 114.9, "the_continuum": -93.2, "zero_point_energy": -0.4, "thermal_enthalpy": -0.8, "minus_T_times_entropy": -0.1}, "the_same_rise_by_the_structures'_B3LYP-D4_kJ_per_mol": 31.4, "the_same_rise_in_repeats_kJ_per_mol": {"ωB97M-V/def2-QZVPPD": 20.5, "ωB97M-V by Psi4": 19.8}}, "rates": [{"celsius": 25, "barrier_by_ωB97M-V_kJ_per_mol": 20.4, "log10_of_the_rate_per_second_with_1_mol_per_L_of_etchant": {"ωB97M-V": 9.2, "PBE0-D3(BJ)": 7.7, "r²SCAN-D4": 8.8, "LC-ωPBE-D3(BJ)": 8.6, "CCSD(T)": 8.5, "ωB97M-V in C-PCM": 8.9}, "log10_of_the_dilute_rate_constant_from_the_separate_reactants_by_ωB97M-V_L_per_mol_s": "so high that the reactants' meeting would limit it"}, {"celsius": 80, "barrier_by_ωB97M-V_kJ_per_mol": 27.2, "log10_of_the_rate_per_second_with_1_mol_per_L_of_etchant": {"ωB97M-V": 8.8, "PBE0-D3(BJ)": 8.6, "r²SCAN-D4": 9.5, "LC-ωPBE-D3(BJ)": 8.1, "CCSD(T)": 7.7, "ωB97M-V in C-PCM": 7.9}}], "net_reaction": {"about": "That bond's reaction with the neutral reagent, between separate molecules in the continuum with no explicit water, each at 1 mol/L but for water, which is pure. Against eight measured equilibria, ωB97M-V's net reactions are 28 kJ/mol (109%) too favourable for the four in which HF replaces a borate's OH, and 6 (47%) off on average for the rest. Against the NBS tables (Wagman et al., J. Phys. Chem. Ref. Data 11, Suppl. 2, 1982), ωB97M-V in SMD hydrates a lone HF 14 kJ/mol (43%) too weakly, and a water 4 kJ/mol (16%) too strongly, which by itself makes the side with HF too high.", "smiles": "F + N[Si](O)(O)O >> N + O[Si](O)(O)F", "free_energy_at_25_C_kJ_per_mol": {"ωB97M-V": -78.5, "PBE0-D3(BJ)": -75.1, "r²SCAN-D4": -83.5, "LC-ωPBE-D3(BJ)": -74.2, "CCSD(T)": -80.0, "ωB97M-V in C-PCM": -81.8}, "energy_without_thermal_terms_by_ωB97M-V_kJ_per_mol": -76.3}, "other_saddles_or_held_points": {"about": "These are the structures' own B3LYP-D4 energies, with no thermal terms, above the reactants' complex. None is on the paths above.", "list": [{"between": ["the products' complex", "an adduct"], "is_a_saddle": true, "energy_kJ_per_mol": 33.0, "changing_bonds_ang": ["Si–N 2.45"]}]}, "starts_in_the_search": 9491, "series": ["Si–NH₂, with NH₂ or OH on the centre, in which what changes is the number of OH groups on the centre", "Si(OH)₃ bound to N, in which what changes is the group that leaves", "M(OH)₃–NH₂, in which what changes is the element M", "Si(OH)₃–NH₂ with each etchant"], "structures_ang": {"the separate cluster": ["N -0.417 1.092 0.897", "Si 0.075 -0.104 -0.197", "O 1.586 -0.743 -0.027", "O -1.065 -1.280 -0.042", "O 0.206 0.508 -1.717", "H -0.840 0.843 1.788", "H 0.068 1.985 0.951", "H 1.810 -1.150 0.822", "H -0.874 -2.156 -0.409", "H -0.549 1.004 -2.066"], "the reactants' complex": ["O 1.396 -1.065 2.075", "Si 0.444 0.037 1.373", "O -0.312 0.853 2.545", "O 1.156 1.015 0.304", "N -0.804 -0.883 0.418", "F 0.619 -2.137 -1.454", "F -1.295 1.463 -2.699", "F -2.382 1.088 -0.696", "O -2.085 2.548 1.497", "O 1.156 0.291 -2.218", "O 2.483 -2.653 0.245", "H 1.890 -1.682 1.457", "H -0.960 1.553 2.242", "H 1.211 0.772 -0.675", "H -1.485 -0.231 -0.035", "H -0.338 -1.448 -0.352", "H -1.343 -1.537 0.997", "H -1.800 1.306 -1.785", "H -1.707 3.414 1.277", "H -2.242 2.102 0.626", "H 0.962 -0.673 -2.052", "H 0.303 0.679 -2.506", "H 1.810 -2.498 -0.483", "H 3.322 -2.313 -0.101"], "saddle 1": ["O 1.525 -0.652 1.918", "Si 0.377 0.365 1.387", "O -1.161 -0.145 1.352", "O 0.811 1.604 0.439", "N 0.245 1.337 2.970", "F 0.586 -0.960 -0.713", "F -1.467 1.763 -3.298", "F -3.067 0.322 -2.537", "O -1.968 -1.441 -0.839", "O 0.905 1.156 -2.191", "O 2.413 -2.520 0.154", "H 1.890 -1.371 1.342", "H -1.539 -0.621 0.559", "H 0.848 1.518 -0.554", "H -0.446 2.094 2.903", "H -0.037 0.751 3.766", "H 1.136 1.777 3.232", "H -2.271 1.048 -2.922", "H -2.382 -0.808 -1.472", "H -0.995 -1.379 -1.007", "H 0.789 0.235 -1.850", "H 0.043 1.386 -2.613", "H 2.065 -3.407 0.332", "H 1.698 -2.051 -0.358"], "intermediate 1": ["O 1.813 -0.741 2.567", "Si 0.849 -0.101 1.360", "O -0.705 -0.661 1.156", "O 1.324 1.270 0.550", "N 0.135 1.085 2.748", "F 1.503 -1.170 0.175", "F -1.992 -0.078 -2.502", "F -0.133 0.826 -3.501", "O -2.498 1.137 -0.098", "O 2.117 0.496 -2.022", "O -1.386 -2.200 -0.996", "H 2.398 -1.451 2.266", "H -0.845 -1.299 0.413", "H 1.663 1.116 -0.360", "H 0.863 1.671 3.165", "H -0.579 1.719 2.376", "H -0.302 0.564 3.514", "H -1.010 0.402 -3.034", "H -2.371 0.767 -0.998", "H -1.910 0.578 0.453", "H 1.310 0.602 -2.575", "H 2.023 -0.383 -1.617", "H -1.599 -1.460 -1.616", "H -0.667 -2.688 -1.423"], "saddle 2": ["O 0.313 -0.407 -1.507", "Si 0.708 -1.618 -0.498", "O 2.222 -2.238 -0.590", "O 0.008 -1.588 0.976", "N 2.226 0.344 0.694", "F -0.089 -2.857 -1.192", "F -0.426 0.723 2.200", "F -1.376 2.164 0.697", "O -2.464 0.378 -1.073", "O -2.877 -1.787 0.691", "O 0.588 2.233 -1.142", "H 0.541 0.547 -1.337", "H 2.906 -1.660 -0.222", "H -0.897 1.426 1.488", "H 2.887 0.024 1.405", "H 2.741 0.974 0.075", "H 1.534 0.914 1.186", "H -0.080 -0.729 1.458", "H -2.182 1.071 -0.438", "H -1.615 0.037 -1.414", "H -1.931 -1.908 0.905", "H -2.854 -1.030 0.064", "H -0.138 2.329 -0.481", "H 0.252 2.659 -1.946"], "the products' complex": ["O 1.269 0.551 1.344", "Si 2.152 -0.713 0.804", "O 2.556 -0.561 -0.754", "O 1.463 -2.117 1.215", "N -1.421 -0.759 -1.450", "F 0.844 0.431 -2.300", "F 3.554 -0.719 1.606", "F -0.974 -2.340 0.661", "O -1.375 -0.185 2.161", "O 0.379 2.244 -0.530", "O -2.275 1.551 0.159", "H -0.526 -0.379 -1.849", "H 1.882 -0.182 -1.413", "H 0.479 -2.248 0.990", "H -1.982 -1.194 -2.187", "H -1.226 -1.453 -0.680", "H -1.938 0.037 -1.032", "H 1.007 1.264 0.697", "H -1.338 -1.034 1.652", "H -0.458 0.148 2.076", "H 0.827 3.084 -0.708", "H 0.567 1.647 -1.312", "H -1.413 1.952 -0.080", "H -2.055 0.976 0.930"]}, "run_times": ["search by a learned potential (OrbMol-v2) plus a model of solvation (24 atoms): 609 s on 32 vCPUs (AMD EPYC).", "convergence of saddles, with the descents to their ends, by B3LYP-D4 in C-PCM water, in PySCF, 4 runs (24 atoms): 471 to 821 s each on 8 vCPUs (AMD EPYC, Intel Xeon).", "relaxation of the lowest candidates by B3LYP-D4 in C-PCM water, in PySCF, 3 runs (24 atoms): 294 to 319 s each on 8 vCPUs (AMD EPYC, Intel Xeon).", "vibrations by B3LYP-D4 in C-PCM water, in PySCF, 5 runs (24 atoms): 486 to 754 s each on 16 vCPUs (AMD EPYC).", "search by a learned potential (OrbMol-v2) plus a model of solvation, 4 runs (2 to 10 atoms): 11 to 237 s each on 4 vCPUs (AMD EPYC).", "relaxation of the lowest candidates by B3LYP-D4 in C-PCM water, in PySCF, 5 runs (2 to 14 atoms): 12 to 109 s each on 4 vCPUs (AMD EPYC, Intel Xeon).", "vibrations by B3LYP-D4 in C-PCM water, in PySCF, 5 runs (2 to 14 atoms): 7 to 177 s each on 4 vCPUs (AMD EPYC).", "search by a learned potential (OrbMol-v2) plus a model of solvation (14 atoms): 416 s on 16 vCPUs (AMD EPYC).", "def2-TZVPD single points in PySCF, in four functionals in SMD water, and in ωB97M-V also in C-PCM and a vacuum, 10 runs (2 to 24 atoms): 11 to 717 s each on 4 vCPUs (AMD EPYC).", "ωB97M-V/def2-QZVPPD single point in SMD water, in PySCF, 5 runs (24 atoms): 163 to 411 s each on 16 vCPUs (AMD EPYC, Intel Xeon).", "ωB97M-V/def2-QZVPPD single point in SMD water, in PySCF, 2 runs (10 to 14 atoms): 51 to 111 s each on 4 vCPUs (AMD EPYC)."]}